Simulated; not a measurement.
{"formula": "Sc6PuO12", "space_group": "R-3", "property": "effective masses", "method": {"name": "r²SCAN without spin–orbit coupling or phonons, as the bare bands' conductivity masses, averaged over each edge's carriers at 300 K", "program": "The DFT code and BoltzTraP2 26.3.1"}, "notes": ["A carrier's mass is the harmonic mean over directions.", "The distance to the next band is the least at one k-point, among the states within 0.1 eV of the edge.", "The masses are averaged over magnetic domains.", "A density-of-states mass is that of one band with both spins which would hold as many carriers.", "The moments are held in their order, which a real crystal may have lost at 300 K. Another order, even of nearly the same energy, can halve or double a heavy mass.", "In reality an actinide's 5f bands are much changed by spin–orbit coupling and by correlation, which are left out, so the figures for any edge that is made of them are only a rough guide.", "Coordinates of k are in the reciprocal axes of the conventional cell.", "The remaining notes are on the crystal's structure and ground state.", "A partly filled 5f shell has several states in r²SCAN, and a calculation can end in one that is up to 0.1 eV per atom above the lowest, with another gap and another ranking of the magnetic orders.", "r²SCAN puts the filled 5f levels of plutonium too high and the empty ones too low, so the real gap may be much wider than r²SCAN's, as it was by 1.5 to 2 eV in our tests of three dioxides.", "r²SCAN can choose the wrong magnetic order, or give one to a crystal that really has none."], "caution": "Some of these results are doubtful; see the notes after them.", "structure": {"cell": {"a": 9.394, "c": 8.795}, "sites": [["Sc", "18f", 0.0294, 0.246, 0.6367], ["Pu", "3a", 0, 0, 0], ["O", "18f", 0.023, 0.1967, 0.8787], ["O", "18f", 0.0234, 0.2143, 0.3929]], "relaxed_in": "r²SCAN", "starting_structure": "a calculated one from the Alexandria database"}, "values": {"electron_mass_mₑ": 37, "electron_masses_by_direction_mₑ": {"in the ab plane": 42, "along c": 29}, "electron_density_of_states_mass_mₑ": 15, "effective_density_of_conduction_states_at_300_K_per_cm3": 1.4e+21, "conduction_bottom_at": "zone-boundary point k = (0.5, 0.5, 0)", "distance_to_the_next_conduction_band_of_its_spin_eV": 0.0, "distance_to_the_conduction_bottom_of_the_other_spin_eV": 0.64, "hole_mass_mₑ": 18, "hole_masses_by_direction_mₑ": {"in the ab plane": 29, "along c": 11}, "hole_density_of_states_mass_mₑ": 9.7, "effective_density_of_valence_states_at_300_K_per_cm3": 7.5e+20, "valence_top_at": "zone-boundary point k = (0, 1, 0.5)", "distance_to_the_next_valence_band_of_its_spin_eV": 0.66, "distance_to_the_valence_top_of_the_other_spin_eV": 0.97}, "ground_state": {"method": "r²SCAN", "program": "dft", "energy_above_hull_meV_per_atom": 17, "magnetic_order": "ferromagnetic", "kind_of_order_is_decided_in_this_method": false}, "notes_on_the_results": {"notes": ["The conduction band comes within 0.02 eV of its bottom at the zone-boundary point k = (0, 1, 0.5) too.", "The gap of these bands, 0.96 eV, is well under HSE06's, 2.80, so their edges may be other states than the real ones, or have other shapes.", "The remaining notes are on the crystal's structure and ground state.", "The ground state's moments on plutonium are the spins alone, without the orbital moments that spin–orbit coupling brings. The real moments on plutonium, and their order, may be quite different, or they may vanish.", "The magnetic order is undecided, since the lowest states are too close to rank with confidence.", "A distortion to a lower symmetry strains the crystal by up to 0.6% and shifts atoms by up to 0.03 Å, which is averaged out in the structure that is given."], "on_the_method": {"known_error": "We have no test on magnets or on bands as narrow as its electrons' and holes', whose masses depend strongly on the functional, and whose real carriers often hop as small polarons."}}, "run_times": {"this_property": ["r²SCAN single point with band energies, 4 runs (19 atoms, 200 k-points, spin-polarised): from 95 s (bands at 141 k-points) to 2.6 min (bands at 238 k-points) on 16 vCPUs (Intel Xeon), summing to 8.1 min.", "BoltzTraP2, band interpolation and Boltzmann transport (19 atoms, 3 bands, 339 irreducible k-points): 2 s on 4 vCPUs (AMD EPYC).", "Together these used 2.2 vCPU-hours."]}}